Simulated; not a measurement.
{"formula": "Bi6IrO12", "space_group": "R-3", "property": "magnetic ordering temperature, exchange couplings and magnons", "method": {"name": "r²SCAN linear response, with a classical Monte Carlo", "program": "The DFT code and UppASD 6.0.2", "known_error": "On insulators it came within a fifth of the measured ordering temperature for 10 of 16 in our first test, but within a quarter for only 3 of 11 in a second, where it gave 0.5 to 5 times the measured one."}, "notes": ["The spins are turned slightly, with all the electrons free to relax, and the energy is mapped on E = −Σ J e·e over pairs of unit vectors, so a positive J favours parallel spins.", "The magnons are from linear spin-wave theory without anisotropy.", "The response is on a k-mesh of 50 points, with 392 empty bands and a smearing of 0.05 eV.", "The Curie–Weiss temperature is much rougher than an ordering temperature, and can have the wrong sign where couplings compete.", "A coupling's neighbours are the number of such pairs that an atom of its first site has, on average.", "With the same couplings, quantum spins S would have mean-field and Curie–Weiss temperatures (S + 1)/S times as large as these classical ones.", "An element's sites are numbered as they come in the structure.", "The values leave out spin–orbit coupling.", "The remaining notes are on the crystal's structure and ground state.", "The ground state's band edges weren't searched for again with spin–orbit coupling, so its gap with that may be too wide. The ground state's two gaps alone don't show whether spin–orbit coupling has inverted the bands.", "With spin–orbit coupling a gap in r²SCAN is usually too narrow, unless the bands are inverted, so it needn't be nearer the real one than the gap without.", "The magnetic orders were compared without spin–orbit coupling, which is strong on Ir, and can change which is lowest.", "r²SCAN can choose the wrong magnetic order, or give one to a crystal that really has none."], "caution": "The crystal's structure or ground state is in some doubt; see the notes after the results.", "structure": {"cell": {"a": 10.344, "c": 9.329}, "sites": [["Bi", "18f", 0.0484, 0.2416, 0.6583], ["Ir", "3a", 0, 0, 0], ["O", "18f", 0.0399, 0.2027, 0.3888], ["O", "18f", 0.0452, 0.1748, 0.8856]], "relaxed_in": "r²SCAN", "starting_structure": "a calculated one from the Alexandria database"}, "values": {"neel_temperature_K": 193, "mean_field_temperature_K": 265, "curie_weiss_temperature_K": -284, "model_keeps_the_order": true, "magnon_bandwidth_meV": 53, "fastest_magnon_speed_km_per_s": 32, "mean_spins_with_what_they_induce_μB": {"Ir": 2.64}, "chief_couplings": [{"pair": "Ir–Ir", "distance_Å": 6.73, "neighbours": 6, "spins": "opposed", "J_meV": -11.3}, {"pair": "Ir–Ir", "distance_Å": 9.33, "neighbours": 2, "spins": "opposed", "J_meV": -2.0}, {"pair": "Ir–Ir", "distance_Å": 10.34, "neighbours": 6, "spins": "parallel", "J_meV": -0.5}, {"pair": "Ir–Ir", "distance_Å": 13.47, "neighbours": 6, "spins": "parallel", "J_meV": 0.7}]}, "ground_state": {"method": "r²SCAN", "program": "dft", "energy_above_hull_meV_per_atom": 17, "magnetic_order": "antiferromagnetic"}, "notes_on_the_results": {"notes": ["In this calculation it is an insulator. The moment on O2 (0.15 μB) counts as induced, and not as a spin.", "All of one atom's couplings add up to: Ir +68.5 meV. In such a sum each counts as positive where it favours this order. The model fades them out between 7 and 14 Å, and each sum is of the faded ones, though the chief couplings are given whole. In the model, parallel spins lie 71 meV per spin above this order, with the structure held.", "In the model this order is stable against every small turn, so no spiral, canting or other order lies lower.", "The remaining notes are on the crystal's structure and ground state.", "Without a U, the gap in r²SCAN of a compound with moments on an open d shell can be several times too narrow."]}, "run_times": {"this_property": ["r²SCAN single point (38 atoms, 32 k-points, spin-polarised, light settings): 9 s on 16 vCPUs (AMD EPYC).", "r²SCAN single point with exchange couplings (38 atoms, 50 k-points, spin-polarised): 8.3 min on 16 vCPUs (AMD EPYC).", "UppASD, classical Heisenberg Monte Carlo temperature scan with the model's ground state and spin waves (2 spins and 50 couplings per cell, supercells of some thousands of spins): 18 s on 16 vCPUs (Intel Xeon).", "Together these used 2.3 vCPU-hours."]}}